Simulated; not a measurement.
{"fragment": "HCO", "formula": "CHO", "covered_by": "hfac*, 2 in the cell, or 1.3 a nm²", "abbreviations": {"hfac": "hexafluoroacetylacetonate, C5HO2F6"}, "face": "Rh(111)", "about": "Part of a network of reactions for the thermal atomic layer deposition of Rh on itself. The slab was cut from the crystal at rev-vdW-DF2's lattice (a = 3.811 Å), and is 6.6 Å thick, with its lowest 50% of atoms held. In rev-vdW-DF2's tests of this slab with Cl, CO and an adatom, a finer k-mesh than the energies' moved an energy of adsorption by up to 0.01 eV (0.6%), a wider cell (where the site was the same) by 0.04 eV (2.1%), and more held layers by 0.06 eV (3.0%), where the percentages are of those energies' mean size. The clean slab has no moment in rev-vdW-DF2, but r²SCAN+rVV10 has a magnetic state that is 3 meV an atom lower, which isn't used.", "method": "Plane-wave PAW DFT in our DFT code. rev-vdW-DF2 made the structures and vibrations, from starts that learned potentials proposed, and r²SCAN+rVV10, optB88-vdW and RPBE are single points on those structures. optB88-vdW is close kin to rev-vdW-DF2, so their agreement shows little. RPBE has no dispersion, so it binds large fragments too weakly, to the slab and to each other. A star marks what is adsorbed. Energies are electronic, with no zero-point energy unless they say so. PET-MAD ran with D3 dispersion. The slab is Rh100, with its lowest 50 atoms held, in a cell of 1.57 nm² by 25 Å, with a dipole correction. Its k-mesh is 2×2 shifted for structures and 3×3 for energies, which are extrapolated from a Gaussian smearing of 0.2 eV. Each energy had a search for lower electronic states. rev-vdW-DF2's also tested for a magnet, and the other methods have spin only where it found one. In a bond or a structure the slab's atoms are marked (s) and the layer's (l), and z is from the slab's highest atom under the layer alone. Atoms count as bonded within 1.22 times the sum of their covalent radii plus 0.1 Å, and hollows of different stacking aren't told apart. Wavenumbers are with the slab held still, so by the reduced mass the stretch of a bond to one of its atoms is too low, by up to about half where that atom is much the lighter. The layer is held still too, so the stretch of a heavy atom's bond to one of its light atoms can be several times too low. The layer's copies are spectators, and whatever the equation names is added to them. Every structure has that same count, which stay whole on the slab but are arranged anew, and its energy is taken against the layer alone, as its own search arranged it, which needn't be the lowest way. What is added can squeeze the spectators into the rest of a small cell, which can cost more than on a wide face at this coverage. Only a metal atom that is added, bare or in a complex, may bond to spectators, and not if one of its ligands is their like. Any other bond to one counts as another species, and so as another step. Whether such a layer would form, or last at a process's temperature, isn't tested here.", "the_layer_alone_in_rev-vdW-DF2": {"copies_by_their_bonds": {"C to 1 Rh (×3); O to 1 Rh; O to 2 Rh": 2}}, "known_errors": ["Against 9 binding energies of H, O and small molecules on Ru, Rh and Ir, derived from measurements, the mean absolute error was 0.33 eV (29% of the mean size) in rev-vdW-DF2, 0.49 (43%) in r²SCAN+rVV10, 0.33 (29%) in optB88-vdW and 0.29 (25%) in RPBE. In rev-vdW-DF2, all of them were too strong. RPBE's error is mostly that of NH₃ and two alkanes, which it binds too weakly or not at all. In rev-vdW-DF2, 7 differences between them of over 0.2 eV (0.61 on average) were 25% off, and 100% had the right sign. So rev-vdW-DF2 missed our pass mark (0.2 eV and 25%, with differences under 50% off and 85% right in sign). Trends between faces are barely tested. No measured case had a halogen, a precursor or a large ligand, or was on Mo or a compound.", "That check is of clean faces. Among spectators only two values were checked, water's binding among O on Ru and CO's barrier to burning among O on Rh (with 0.44 of a layer, against the measured 0.5), and the mean absolute error was 0.18 eV (20% of the mean size) in rev-vdW-DF2, 0.33 (37%) in r²SCAN+rVV10, 0.18 (21%) in optB88-vdW and 0.27 (30%) in RPBE. These are too few for a pass.", "A lower arrangement may exist. A fragment that is no step's reactant has seldom had such a start.", "Of 161 random states and tops on covered faces, a search twice as long from another seed found one lower by over 0.1 eV for 29 (18%), by 1.12 eV at most, and only a higher one for 25. It found one for 1 of the 2 that had none.", "In 14 random cases with no spin in the narrower cells, VASP's r²SCAN+rVV10 gave the saddles' heights over their two ends within 0.008 eV of this program's on average (1.0% of their mean size), and 0.04 eV at worst."], "search": "The learned potential PET-MAD relaxed 73 starts, and then 32 changes to the lowest. Some were set aside, as it broke up (6 starts); it bonded to a spectator (5 starts). Another learned potential relaxed the lowest again. DFT relaxed 4 of the proposed structures.", "reaction": "CH4(g) + H2O(g) → HCO* + 2.5 H2(g)", "its_energy_eV": {"covered": {"rev-vdW-DF2": 1.17, "r²SCAN+rVV10": 1.25, "optB88-vdW": 1.12, "RPBE": 1.94, "range": "0.82 eV, 60% of their mean size (0.13 eV without RPBE)", "signs": "agree"}}, "in_rev-vdW-DF2": {"bonded": "C to 2 Rh; O to 1 Rh", "bonds_to_the_slab_Å": {"C1–Rh(s)": [2.07, 2.11], "O3–Rh(s)": [2.07]}, "own_bonds_Å": {"C1–H2": 1.11, "C1–O3": 1.29}, "bader_charge_e": -0.33, "bader_charges_e": {"C1": 0.52, "H2": 0.11, "O3": -0.96}, "work_function_eV": {"the_layer_alone": 5.93, "with_it": 5.89}, "wavenumbers_cm-1": "170 212 246 356 508 658 1147 1243 2875", "to_the_nearest_spectators_Å": ["H2–O(l) 2.73", "O3–F(l) 3.86"], "structure_Å": "C1 0.00 0.00 1.40; H2 -0.04 -0.75 2.22; O3 0.08 1.24 1.75; Rh(s) -1.31 -0.35 -0.17; Rh(s) 1.38 -0.40 -0.15; Rh(s) 0.04 2.01 -0.18; O(l) -1.42 -2.99 1.49; F(l) -3.44 2.57 2.60"}, "notes": ["So that value says nothing of the layer's effect, and isn't given."], "run_times": ["a search for a fragment's layers with the learned potential PET-MAD (184 atoms): 4,902 s on 16 vCPUs (AMD EPYC).", "anneals by molecular dynamics, and relaxations with a learned potential, and not DFT (128 atoms): 99 s on one shared H100.", "relaxations with a learned potential, and not DFT, 2 runs (128 to 131 atoms): 2 s each on one shared H100.", "rev-vdW-DF2 relaxation of a slab in our DFT code, 9 runs (128 to 131 atoms): 125 to 484 s each on 16 vCPUs (AMD EPYC, Intel Xeon).", "rev-vdW-DF2 single point on a slab in our DFT code, with a search for lower electronic states, 5 runs (128 to 131 atoms): 104 to 2,424 s each on 16 vCPUs (AMD EPYC, Intel Xeon).", "a search for a fragment's poses with the learned potential PET-MAD (103 atoms): 408 s on 16 vCPUs (Intel Xeon).", "a search for a fragment's poses among spectators with the learned potential PET-MAD (131 atoms): 560 s on 16 vCPUs (Intel Xeon).", "r²SCAN+rVV10 single point on a slab in our DFT code, with a search for lower electronic states, 2 runs (128 to 131 atoms): 762 to 1,151 s each on 16 vCPUs (Intel Xeon).", "optB88-vdW single point on a slab in our DFT code, with a search for lower electronic states, 2 runs (128 to 131 atoms): 173 to 548 s each on 16 vCPUs (AMD EPYC, Intel Xeon).", "RPBE single point on a slab in our DFT code, with a search for lower electronic states, 2 runs (128 to 131 atoms): 91 to 99 s each on 16 vCPUs (AMD EPYC).", "rev-vdW-DF2 force constants of an adsorbate by finite differences in our DFT code (131 atoms): 923 s on 16 vCPUs (Intel Xeon)."]}